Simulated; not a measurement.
{"formula": "RaCoTeO6", "space_group": "C2", "property": "Bader charges", "method": {"name": "r²SCAN+U (U = 2.3 eV on Co), with Bader's analysis of the density", "program": "our DFT code", "known_error": "In our tests on over 100 crystals, our DFT code's and VASP's mean charges of an element differed by 0.01 e in the median, and by about 0.3 e at most, in perchlorates, where our DFT code's match a calculation with all the electrons."}, "notes": ["A Bader charge is not an oxidation state: in a salt it's usually smaller, and in an alloy it also counts how the atoms share the space.", "Our own script averages the atoms' charges, and gives any maximum of the density on a bond between two like atoms of a non-metal or metalloid to those atoms.", "The values leave out spin–orbit coupling.", "The remaining notes are on the crystal's structure and ground state.", "The crystal's structure is within 0.1 Å of space group P312.", "Nearly all the compounds of Ra from which the hull is built are copies of like elements' compounds, so a missing competing phase is likelier than usual.", "In our tests on oxides, the gap in r²SCAN with a U missed measured ones by 0.5 eV on average, and was about as often too wide as too narrow.", "r²SCAN+U can choose the wrong magnetic order, or give one to a crystal that really has none.", "With a U, an order of the d orbitals can distort a crystal far more than it really does."], "caution": "The crystal's structure or ground state is in some doubt; see the notes after the results.", "values": {"mean_charges_e": {"Ra": 1.75, "Co": 1.69, "Te": 3.38, "O": -1.14}, "mean_basin_volumes_Å3": {"Ra": 29.8, "Co": 6.8, "Te": 8.8, "O": 14.7}}, "structure": {"cell": {"a": 5.101, "b": 8.762, "c": 6.015, "beta": 90.54}, "sites": [["Ra", "2a", 0, 0, 0], ["Co", "2b", 0, 0.6701, 0.5], ["Te", "2b", 0, 0.3329, 0.5], ["O", "4c", 0.1097, 0.5032, 0.6806], ["O", "4c", 0.1888, 0.8024, 0.6799], ["O", "4c", 0.1976, 0.1918, 0.681]], "relaxed_in": "r²SCAN+U (U = 2.3 eV on Co)", "starting_structure": "a guess, made by putting other elements into another crystal's structure, with its cell estimated from like compounds, by learned potentials and a fit to DFT's volumes"}, "ground_state": {"method": "r²SCAN+U", "program": "our DFT code", "energy_above_hull_meV_per_atom": 4, "magnetic_order": "antiferromagnetic"}, "notes_on_the_results": {"notes": ["The remaining notes are on the crystal's structure and ground state.", "The crystal's relaxation began in space group P312 with 9 atoms in the primitive cell, and didn't keep that symmetry."]}, "run_times": {"this_property": ["Our DFT code, r²SCAN+U single point with Bader charges (18 atoms, 180 k-points, spin-polarised): 2.7 min on 16 vCPUs (Intel Xeon)."]}}